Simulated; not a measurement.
{"material": "amorphous Si₆₀B₄₀ oxynitride with 50% N", "nominal_atomic_percent": {"B": 16.39, "N": 29.51, "O": 29.51, "Si": 24.59}, "how_its_cells_were_made": "The learned potential PET-MAD-S 1.6 cooled 6 melts of about 100 atoms (starting temperature 3700 to 4400 K) at 100 to 120 K/ps, with its pressure corrected to DFT's, to 45% of their starting temperature, and then to 300 K in a few ps. VASP, in r²SCAN+rVV10 without spin, then relaxed each glass's atoms and volume at 0 K. Springs kept the hot anions from pairing. So fast a quench leaves more disorder than a real glass has, and the composition may really crystallise or unmix.", "caution": "Some of these results are doubtful; see the notes after them.", "cell": "Number 5 of 6. One cell's values scatter about the glass's.", "atoms_in_the_cell": {"B": 16, "N": 30, "O": 29, "Si": 25}, "structure": {"method": "A learned potential's quench, last relaxed in r²SCAN+rVV10 by our DFT code.", "cubic_cell_side_angstrom": 10.853, "positions_angstrom": {"B": [[10.56, 4.12, 1.01], [9.09, 3.15, 8.59], [6.97, 8.44, 0.91], [8.97, 7.46, 8.93], [4.27, 5.18, 9.56], [7.23, 8.18, 3.96], [4.44, 2.8, 10.16], [6.48, 1.54, 0.67], [0.68, 0.27, 7.09], [2.33, 5.48, 3.08], [5.52, 5.18, 7.12], [4.87, 8.68, 3.59], [10.32, 1.42, 5.28], [7.16, 2.71, 10.2], [9.24, 10.63, 6.54], [1.5, 7.57, 3.89]], "N": [[4.98, 4.59, 5.85], [6.06, 8.03, 8.63], [10.38, 10.35, 7.37], [3.09, 0.01, 4.97], [1.49, 8.85, 3.95], [3.29, 2.42, 1.41], [1.01, 1.15, 0.16], [1.56, 6.23, 3.79], [9.9, 2.65, 4.73], [1.8, 0.16, 2.31], [3.73, 4.1, 10.33], [1.9, 0.26, 7.83], [1.01, 3.85, 0.36], [3.87, 1.75, 9.29], [7.77, 3.48, 9.17], [2.44, 2.69, 4.12], [3.12, 2.43, 6.73], [3.78, 10.81, 0.39], [9.24, 8.71, 9.69], [6.04, 0.68, 1.78], [4.46, 4.89, 8.12], [5.28, 2.85, 3.57], [8.48, 6.18, 9.4], [5.36, 10.1, 6.63], [3.12, 4.68, 2.32], [5.78, 2.52, 10.67], [9.15, 3.98, 7.32], [4.11, 9.57, 2.79], [1.16, 8.66, 8.98], [5.66, 8.87, 0.55]], "O": [[9.71, 7.17, 0.9], [2.92, 8.8, 6.84], [3.88, 9.79, 8.86], [7.28, 3.33, 5.44], [4.68, 6.32, 10.19], [8.08, 5.41, 1.83], [1.52, 2.83, 8.78], [0.72, 1.22, 5.97], [10.55, 9.72, 1.07], [9.62, 7.66, 7.7], [5.97, 10.8, 9.24], [8.97, 5.04, 4.53], [9.69, 4.69, 0.17], [10.0, 2.44, 9.33], [7.85, 2.34, 2.95], [7.92, 10.57, 6.88], [6.8, 5.51, 7.32], [6.09, 8.17, 3.19], [10.2, 3.63, 2.23], [7.38, 9.04, 4.98], [8.23, 7.32, 3.67], [9.48, 0.36, 5.31], [7.79, 1.76, 0.19], [7.08, 7.14, 0.34], [8.04, 9.14, 1.32], [4.42, 8.4, 4.85], [10.06, 1.05, 2.45], [6.49, 5.32, 3.84], [6.51, 0.6, 4.55]], "Si": [[3.6, 3.04, 3.01], [3.87, 3.88, 6.86], [8.0, 5.75, 3.4], [2.57, 1.77, 8.22], [6.43, 1.56, 3.22], [2.67, 3.92, 0.81], [6.78, 10.35, 5.7], [2.52, 1.59, 5.28], [0.6, 2.56, 10.09], [3.9, 9.59, 5.84], [2.55, 0.96, 1.01], [9.47, 2.44, 3.04], [0.28, 0.28, 1.52], [10.47, 8.91, 8.47], [4.46, 0.24, 9.75], [5.6, 9.52, 8.23], [8.69, 5.99, 0.38], [5.73, 7.57, 10.18], [8.88, 3.79, 5.59], [6.03, 3.99, 4.62], [4.95, 10.16, 1.43], [2.54, 10.04, 3.46], [8.0, 4.97, 8.3], [2.33, 9.45, 8.22], [9.44, 8.72, 0.52]]}}, "density": {"method": "The volume that VASP's r²SCAN+rVV10 gave after the learned potential's quench.", "known_error": "It was 4% from the measured density (root mean square) in 45 oxide glasses and dense films.", "g_per_cm3": 2.29}, "thermal_conductivity": {"method": "Calculated by the harmonic theory of Allen and Feldman, in r²SCAN+rVV10 without spin, by our plane-wave PAW DFT code. That relaxed the cell's atoms again at its volume, to 0.003 eV/Å, and found its force constants by perturbation theory, at 500 eV and Γ. They were interpolated to 4×4×4 wavevectors, with the long-ranged forces of the Born charges. A mode's diffusivity sums its couplings to the others by the heat flux, and we gave that sum's delta function a Gaussian's standard deviation of 1.9 meV, which is four spacings of the lower half of the modes. The modes have Bose–Einstein statistics, and the structure is frozen at every temperature. Anharmonicity, the long free paths of sound waves, any electrons' heat and a film's interfaces are left out.", "known_error": "It usually reads low, and it failed its check on films. For about 55 bulk oxide glasses at room temperature, it gave a median 0.8 of the measured value, and 0.65 to 1.1 for eight in ten. About a quarter of those were measured as diffusivities, which we multiplied by our own heat capacities. For 19 oxide and nitride films the median was 0.8 too, but that range was 0.5 to 1.6, and it predicted the changes between one laboratory's films no better than assuming none. In–Zn and In–Ga–Zn oxides read 0.45 to 0.75, and no oxide of Hf or Zr could be checked. Other temperatures are nearly unchecked, and the cold values can be much lower still, as Si₃N₄'s was at 100 K.", "at_300_k_w_per_m_k": 0.902, "along_x_y_and_z_at_300_k_w_per_m_k": [0.88, 0.736, 1.09], "by_temperature_w_per_m_k": {"100 K": 0.378, "150 K": 0.569, "200 K": 0.712, "250 K": 0.819, "300 K": 0.902, "400 K": 1.02, "500 K": 1.09, "600 K": 1.14}}, "dielectric_response": {"method": "Perturbation theory in r²SCAN+rVV10 by our DFT code, on a shifted 2×2×2 mesh, with the ions' part from the harmonic modes at Γ. One soft mode can dominate that part in a cell.", "known_error": "These weren't themselves checked against measurements. In 356 oxide cells both constants were a median 2% above those of a method in VASP, whose static constant erred by about 25% against measured oxides. That one was 1.6 to 1.8 times too high for five of nine films with much La or Zr, and only 0.4 to 0.6 of the four highest measured constants, those of Nb₂O₅, SrTa₂O₆, LaLuO₃ and a bismuth borate.", "electronic_dielectric_constant": 2.85, "static_dielectric_constant": 5.12, "mean_born_charges_e": {"B": 2.08, "N": -2.07, "O": -1.74, "Si": 3.18}}, "notes_on_the_results": {"caution": ["In this cell, as last relaxed in r²SCAN+rVV10 by our DFT code, boron has only two neighbours within 2 Å at 2 of 16 sites. The learned potential's fast quench often leaves such atoms, which a real glass needn't have. In r²SCAN+rVV10, cells with them typically have a harmonic mode at 1,800 to 2,100 cm⁻¹, which cells without them lack."]}, "run_times": ["r²SCAN+rVV10 relaxation, perturbation theory with a field and Allen–Feldman sums in our DFT code (100 atoms): 370 s on 16 vCPUs (AMD EPYC)."]}